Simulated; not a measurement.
{"film": "amorphous In–Ga–Zn oxide (In:Ga:Zn = 1:4:1)", "defect": "one added H", "method": "Plane-wave PAW DFT in VASP 6.6.1, with the potentials In_d, Ga_d_GW, Zn, O and H, at 450 eV, in a periodic amorphous cell of about 72 metal atoms, made self-consistent at the one k-point (¼, ¼, ¼). Each run begins with a rough one in PBEsol, which in a charged cell gives a BRMIX warning, as it starts from neutral atoms. Every run is a single point at a structure that r²SCAN relaxed in our DFT code, in a cell that a learned potential had quenched. A defect's structure is a minimum from a search about one site. It needn't be the lowest there, nor its charge the stable one. The cell has one defect for about 100 O, and a uniform background cancels any charge. Its O are matched to the perfect film's by the least movement, which also names any vacant site, and a distance from the defect is from the nearest of that site and its H. r²SCAN and LAK are meta-GGAs, and HSE06 is a screened hybrid. A quadrupole coupling, as NMR sees it, is C_Q = eQV_zz/h, where V_zz is the largest principal value in size of the electric field gradient at the nucleus, with the atoms at rest and no spin. η is that tensor's asymmetry, from 0 to 1, and near 1 the sign of C_Q means little. Q is 2.85783 for ²H, −25.58 for ¹⁷O, 772 for ¹¹⁵In, 107 for ⁷¹Ga and 122 for ⁶⁷Zn, in mb (Pyykkö, Mol. Phys. 116, 1328, 2018), the last good to 8%. The cores are frozen, so their polarisation is left out. The atoms described are any H, any hydroxyl's O, the nearest metal to any H on metal and, where electrons are trapped, the nearby metal or pair of metals whose spheres gain most s electrons in r²SCAN. Beside an H, those must also match the metals that hold the electrons in our DFT code. If that leaves no O or no metal, the most changed one is added, which is that within 4 Å whose 1s level the defect moves most, up or down. In, Ga and Zn count as bonded to O within 2.65, 2.35 and 2.5 Å, and to H within 2.45, 2.2 and 2.25, and H to O within 1.3.", "film's_making": "The film is modelled by 8 cubic, periodic and stoichiometric cells of 174 atoms, with no surface and no hydrogen of their own. A learned potential cooled each from a melt, at 10 K/ps from 1,900 to 700 K, at no pressure. r²SCAN relaxed the cells to zero pressure, though a cube keeps a shear stress of about 1 GPa, and aged them: it put a vacancy (neutral, and +2) or a proton at each O, or a hydride beside each metal atom, relaxed, undid that and relaxed again, and kept any form that was over 0.04 eV lower with no O–O or metal–metal bond. A wider search can still find lower ones. A sputtered or ALD film isn't made so, and its structure may differ.", "known_errors": "Against PySCF's r²SCAN with all electrons in 11 small molecules, the gradients at In, Ga and Zn were on average 10 to 12% too small with the usual potentials, and 2 to 4% with semicore ones, which free the next s and p shells. With either they were about 4% too small at O, and 3% too large at H. In four cells of amorphous InGaZnO₄, semicore potentials raised In's by 10%, Ga's by 9% and Zn's by 4%. No value here is corrected for that. In five defects' cells with the usual potentials, a cutoff of 600 eV or four k-points moved an element's in r²SCAN by under 1% on average. No larger cell was tried, and no second code has repeated a film.", "lab_check": "Against seven measured couplings of Zn, Ga and O in crystalline oxides and hydroxides, r²SCAN's median miss was 20%, which misses our bar of 15%, LAK's 20% and HSE06's 18%. r²SCAN's were 20 to 26% too small at three Ga, 43% at the one Zn, and up to 17% too large at three O. With semicore potentials, which we tried afterwards, its median miss was 18%. We found none at In or H, or in a film.", "series": "Quadrupole couplings: added H atoms in amorphous In–Ga–Zn oxide (In:Ga:Zn = 1:4:1)", "cell": {"name": "cell 5, site 144", "atoms_with_no_defect": "In12 Ga48 Zn12 O102", "side_Å": 12.86, "film's_density_g/cm³": 5.53}, "charge": "+1", "hydrogen_is": "a hydroxyl", "atoms_within_4_Å_of_the_defect_or_described_below,_by_their_numbers_in_this_cell,_xyz_in_Å": "H 174: 0.00 0.00 0.00; O 156: 0.21 -0.93 0.24; O 167: -0.57 1.58 -0.37; Ga 21: 0.50 1.24 -1.88; Zn 62: 0.34 -0.15 2.28; Ga 17: -1.39 -1.97 0.23; O 143: 2.10 0.68 -1.16; Ga 20: -2.31 1.07 0.05; O 107: -2.42 -0.62 0.94; O 89: 0.99 1.61 2.03; In 7: 2.31 -1.38 -0.76; O 144: -0.25 -0.03 -2.90; In 2: 0.08 3.23 1.02; O 170: -1.94 2.09 1.92; O 109: -3.09 0.22 -1.51; O 138: 1.66 -1.44 2.72; Zn 68: -2.09 -0.78 -2.76; O 108: -2.01 -2.59 -1.37; O 154: -0.68 -3.16 1.50; O 117: 1.34 -2.50 -2.25; O 161: -1.15 -0.21 3.49; O 141: 3.58 -0.55 0.78; Ga 56: 3.48 1.37 -0.13; O 142: 2.04 -3.23 0.37; Ga 33: 1.16 -3.06 2.03; O 169: 0.80 2.94 -2.52", "nuclei": [{"nucleus": "²H of atom 174", "is": "a hydroxyl's H", "neighbours_(and_how_many_O_each_metal_has)": "nearest O at 0.989 and 1.72 Å; its O has Ga at 1.91 Å (4 O), Zn at 2.19 Å (4 O), In at 2.37 Å (6 O)", "C_Q_MHz": {"r²SCAN": 0.215, "LAK": 0.213, "HSE06": 0.216}, "η": {"r²SCAN": 0.04, "LAK": 0.04, "HSE06": 0.04}}, {"nucleus": "¹⁷O of atom 156", "is": "a hydroxyl's O", "neighbours_(and_how_many_O_each_metal_has)": "Ga at 1.91 Å (4 O), Zn at 2.19 Å (4 O), In at 2.37 Å (6 O); H at 0.989 Å", "from_the_defect_Å": 0.99, "in_the_perfect_film": "Ga at 1.82 Å (4 O), Zn at 2.00 Å (4 O), In at 2.18 Å (6 O)", "moved_from_there_Å": 0.12, "in_the_perfect_film_in_r²SCAN": {"C_Q_MHz": 4.15, "η": 0.59}, "C_Q_MHz": {"r²SCAN": -4.67, "LAK": -4.94, "HSE06": -4.71}, "η": {"r²SCAN": 0.55, "LAK": 0.5, "HSE06": 0.56}}, {"nucleus": "⁷¹Ga of atom 17", "is": "the most changed metal within 4 Å", "neighbours": "O at 1.83, 1.85, 1.87 and 1.91 Å; nearest metal Ga at 3.19 Å", "from_the_defect_Å": 2.42, "in_the_perfect_film": "O at 1.82, 1.85, 1.87 and 1.90 Å; nearest metal Zn at 2.98 Å", "moved_from_there_Å": 0.13, "in_the_perfect_film_in_r²SCAN": {"C_Q_MHz": -14.8, "η": 0.61}, "C_Q_MHz": {"r²SCAN": 19.6, "LAK": 19.7, "HSE06": 20.4}, "η": {"r²SCAN": 0.56, "LAK": 0.55, "HSE06": 0.56}}], "other_atoms_within_4_Å": {"columns": "the atom (and its neighbours), its distance from the defect in Å, C_Q in MHz in the perfect film in r²SCAN, the same here in r²SCAN, LAK and HSE06, and η here in r²SCAN", "rows": ["O 167 (InGa2) 1.72 6.22 4.83 4.59 5.00 0.44", "Ga 21 (4 O) 2.31 16.9 -14.5 -14.5 -15.2 0.64", "Zn 62 (4 O) 2.31 12.6 29.2 29.9 29.7 0.13", "O 143 (InGa2) 2.49 4.82 5.25 4.87 5.47 0.67", "Ga 20 (5 O) 2.55 13.2 12.1 12.1 12.4 0.32", "O 107 (Ga2Zn) 2.67 6.78 6.88 6.56 7.01 0.29", "O 89 (InGaZn) 2.77 5.32 5.48 5.12 5.67 0.31", "In 7 (6 O) 2.80 -141 192 191 202 0.99", "O 144 (GaZn2) 2.91 -4.80 -4.85 -4.53 -5.06 0.97", "In 2 (6 O) 3.39 162 128 127 135 0.51", "O 170 (InGa3) 3.44 3.85 3.65 3.50 3.77 0.48", "O 109 (Ga2Zn) 3.44 6.15 6.23 5.88 6.37 0.36", "O 138 (Ga2Zn) 3.50 4.80 5.07 4.78 5.21 0.50", "Zn 68 (5 O) 3.54 -21.4 -22.9 -23.4 -23.8 0.34", "O 108 (Ga2Zn) 3.55 5.71 5.76 5.31 5.97 0.94", "O 154 (Ga3) 3.56 6.11 6.25 5.88 6.45 0.29", "O 117 (In2Zn) 3.62 4.84 5.02 4.61 5.26 0.52", "O 161 (Ga2Zn) 3.68 5.83 5.75 5.38 5.91 0.50", "O 141 (InGa3) 3.71 1.53 1.58 1.43 1.72 0.73", "Ga 56 (5 O) 3.75 13.7 13.2 13.4 13.6 0.89", "O 142 (In2Ga2) 3.84 2.19 2.39 2.21 2.52 0.71", "Ga 33 (4 O) 3.85 -15.4 17.3 17.5 17.9 0.92", "O 169 (InGa2) 3.95 5.17 5.30 4.87 5.55 0.21"]}, "run_times": ["r²SCAN ground state, with core levels and field gradients, in VASP, 2 runs (174 to 175 atoms): 490 to 673 s each on 16 vCPUs (Intel Xeon).", "LAK ground state, with core levels and field gradients, in VASP (175 atoms): 779 s on 16 vCPUs (AMD EPYC).", "HSE06 ground state, with core levels and field gradients, in VASP (175 atoms): 5,146 s on 16 vCPUs (AMD EPYC)."]}